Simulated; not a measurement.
{"formula": "LaY3Pd2", "space_group": "Pmc2_1", "property": "orbital make-up of the electronic states", "method": {"name": "r²SCAN, with Löwdin's projections of the states", "program": "our DFT code", "known_error": "In our tests on 61 crystals, our DFT code and VASP agreed within 0.05 eV on a centre and 1 point on a share nine times in ten, but another choice of orbitals often changes a share by 10 to 60% of itself, and typically moves a centre by 0.1 eV, or by 0.3 for an early metal's d and 0.7 for a metal's p."}, "notes": ["Our DFT code projects the states on free atoms' orbitals, made orthogonal by Löwdin's method, and our own script averages over energy, so counts and shares are approximate.", "A shell's centre is the mean energy of the middle 80% of its filled states, over all its element's atoms, and its marks are the means around their 10% and 90% points. Its count includes its share of the bonds, so a formally empty shell has one too.", "Energies are from the Fermi level, and states are counted down to −12 eV, or −17 for La 5d and Y 4d. A shell may have gaps between its marks, so its centre is a mean and needn't be a level. Weight in a distant band can pull a mark far out, and the centre too.", "Densities of states are of both spins, and are converged to about 5%, except beside narrow peaks and in dips. Those at the Fermi level are averaged over about 0.1 eV, so beside a steep edge they take in its tail.", "The rest of the states lies in shells that aren't named, such as most elements' outer s, or in no orbital, as between the atoms. Most metals' empty p shells aren't projected on, so their neighbours' counts and shares take in part of that weight.", "The d shells of La and Y are wide enough to take in part of the neighbours' states, so their weight in the filled states and at the Fermi level can be too high.", "The f shell of La is empty in the free atom, so its count is mixed in from other states, and its weight in the filled states and at the Fermi level depends much on the projection."], "values": {"filled_shells": {"La 5d": {"electrons_per_atom": 2.3, "centre_eV": -1.56, "lower_mark_eV": -3.7, "upper_mark_eV": -0.2}, "La 4f": {"electrons_per_atom": 0.1, "centre_eV": -1.8, "lower_mark_eV": -3.6, "upper_mark_eV": -0.1}, "Y 4d": {"electrons_per_atom": 2.0, "centre_eV": -1.55, "lower_mark_eV": -3.6, "upper_mark_eV": -0.2}, "Pd 4d": {"electrons_per_atom": 9.2, "centre_eV": -3.45, "lower_mark_eV": -3.8, "upper_mark_eV": -3.1}}, "states_at_the_fermi_level_per_eV_per_atom": 0.95, "mean_states_per_eV_per_atom_in_ranges_from_the_fermi_level": {"−1.5 to 0 eV": 0.73, "−0.3 to 0 eV": 1.08, "0 to 0.3 eV": 0.89, "0 to 1.5 eV": 1.08}, "shares_at_the_fermi_level_percent": {"Y 4d": 53, "La 5d": 21, "Pd 4d": 5, "La 4f": 2, "the rest": 19}, "states_at_the_fermi_level_per_eV_per_atom_of_its_element": {"La 5d": 1.19, "La 4f": 0.096, "Y 4d": 1.01, "Pd 4d": 0.15}}, "structure": {"cell": {"a": 5.002, "b": 8.863, "c": 7.166}, "sites": [["La", "2a", 0, 0.0825, 0], ["Y", "2a", 0, 0.3408, 0.3722], ["Y", "2b", 0.5, 0.1707, 0.6509], ["Y", "2b", 0.5, 0.4257, 0.0285], ["Pd", "2a", 0, 0.3412, 0.77], ["Pd", "2b", 0.5, 0.1689, 0.2609]], "relaxed_in": "r²SCAN", "starting_structure": "a calculated one from the Alexandria database"}, "ground_state": {"method": "r²SCAN", "program": "our DFT code", "energy_above_hull_meV_per_atom": 24, "magnetic_order": "none"}, "notes_on_the_results": {"notes": ["Within 1.5 eV of the Fermi level the density of states, per eV and atom and averaged over about 0.1 eV, is highest (1.90) at +1.20 eV. Within 1.5 eV of the Fermi level it is lowest (0.42) at −1.00 eV."]}, "run_times": {"this_property": ["Our DFT code, r²SCAN single point with density of states (12 atoms, 140 k-points, 936-point k-mesh for the density of states): 81 s on 16 vCPUs (AMD EPYC)."]}}